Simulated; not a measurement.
{"material": "LaTe on SiGe(001)", "family": "metallic compounds on silicon and germanium", "design": {"semiconductor": "SiGe", "face": "(001)", "contact": "LaTe"}, "name": "LaTe on SiGe(001)", "semiconductor": "SiGe", "semiconductor_face": "(001)", "contact": "LaTe", "contact_structure": "relaxed from COD 4344351", "contact_space_group": "Fm-3m", "spin": "none, so any magnetic order is left out", "terminating_element": null, "segregated_element": null, "method": "Periodic cells of alternating semiconductor and contact, each with two interfaces and its own orientation of the contact, which takes the strain. The learned potential PET-MAD chose each cell's endings and arrangement. Our DFT code then relaxed all but the semiconductor's middle in r²SCAN (PAW, 480 eV). A barrier joins r²SCAN's Fermi level to the bulk's HSE06 band edges through the electrostatic potential in that middle, with spin–orbit coupling in the valence edge. It and the interface energy are means of the cell's two interfaces. The interface energy is against the bulk semiconductor and the strained contact, whose strain energy is the learned potential's, at the chemical potentials given, which are in the middle of any range that is left free, and against the pure element for any added atoms. That with no reservoir has each cell at the potentials that favour it least, of those that the two crystals allow. A relaxation has settled once its forces are under 0.12 eV/Å and the next step promises under 0.03 eV, or once they are under 0.35 eV/Å and two steps have gained under 0.03 eV.", "check_against_measurements": {"summary": "This method failed its comparison with measurements on such contacts. Against published barriers of 12 compound contacts on Si and Ge, half of them sputtered nitrides and most with one reading, it was 0.30 eV off (root mean square). The difference between two contacts was 0.36 eV off, which is worse than the 0.26 eV of predicting none, and had the right sign in only 7 of 18 pairs that differ by 0.2 eV or more. Three of the nitrides, including the worst miss, had an amorphous layer at the interface, which the calculation lacks, but it fails without them too. SiGe and interface energies are unchecked. So these values are this method's, and aren't known to be a real contact's.", "properties": {}}, "notes": ["every interface is clean and at 0 K; the search lets the outer 3 to 4 Å of each crystal mix, which for a reactive metal can take up most or all of the contact, as that may be only 11 Å thick", "the search is short and can miss the lowest arrangement, and the barriers have no image lowering or band bending", "the k-mesh is shifted to leave out the zone's centre, so states at a band's very edge aren't sampled; a negative barrier means that the Fermi level lies in the band, and its size is rough", "VASP supplied the band edges' small steps from the k-mesh to the true extrema, and the spin–orbit shift", "SiGe is an ordered crystal, which stands for the alloy with equal parts"], "caution": "Some of these results are doubtful; see the notes after them.", "electron_barrier_eV": 0.6, "hole_barrier_eV": 0.44, "hse06_band_gap_eV": 1.03, "interface_energy_J_per_m2": 0.47, "interface_energy_with_no_reservoir_J_per_m2": 0.8, "values_are": "means over the cells", "cells_without_a_result": 0, "barrier_standard_error_eV": 0.2, "barrier_standard_error_is": "from these cells' scatter", "chemical_potentials_against_the_elements_eV": {"Si": 0.01, "Ge": 0.01, "La": -1.84, "Te": -1.84}, "cells": [{"contact_face": "(111)", "contact_strains_percent": [2.4, -1.4], "area_angstrom2": 92.2, "formula": "Ge54La25Si48Te20", "electron_barrier_eV": 0.29, "hole_barrier_eV": 0.74, "interface_energy_J_per_m2": 0.45, "rough_electron_barriers_at_the_semiconductors_upper_and_lower_faces_from_the_field_in_its_middle_eV": [0.17, 0.42], "k_mesh": [4, 2, 1], "largest_force_eV_per_angstrom": 0.035, "relaxation_settled": true, "thickest_mixed_layer_angstrom": 0.0, "contact_atoms": 45, "contact_atoms_over_3.6_angstrom_from_the_semiconductors": 35, "structure_from_the_learned_potential": {"lattice_angstrom": [[-7.841, 0.0, 0.0], [-3.921, -11.762, 0.0], [-2.171, -2.745, 40.896]], "species": ["Te", "Te", "Te", "Te", "Te", "La", "La", "La", "La", "La", "Ge", "Ge", "Ge", "Ge", "Ge", "Ge", "Si", "Si", "Si", "Si", "Si", "Si", "Ge", "Ge", "Ge", "Ge", "Ge", "Ge", "Si", "Si", "Si", "Si", "Si", "Si", "Ge", "Ge", "Ge", "Ge", "Ge", "Ge", "Si", "Si", "Si", "Si", "Si", "Si", "Ge", "Ge", "Ge", "Ge", "Ge", "Ge", "Si", "Si", "Si", "Si", "Si", "Si", "Ge", "Ge", "Ge", "Ge", "Ge", "Ge", "Si", "Si", "Si", "Si", "Si", "Si", "Ge", "Ge", "Ge", "Ge", "Ge", "Ge", "Si", "Si", "Si", "Si", "Si", "Si", "Ge", "Ge", "Ge", "Ge", "Ge", "Ge", "Si", "Si", "Si", "Si", "Si", "Si", "Ge", "Ge", "Ge", "Ge", "Ge", "Ge", "Si", "Si", "Si", "Si", "Si", "Si", "Ge", "Ge", "Ge", "Ge", "Ge", "Ge", "La", "La", "La", "La", "La", "Te", "Te", "Te", "Te", "Te", "La", "La", "La", "La", "La", "Te", "Te", "Te", "Te", "Te", "La", "La", "La", "La", "La", "Te", "Te", "Te", "Te", "Te", "La", "La", "La", "La", "La"], "cartesian_positions_angstrom": [[-4.757, -2.584, -14.276], [-8.682, -5.25, -14.274], [-8.764, -9.795, -14.243], [-4.661, -7.346, -14.135], [-0.742, -0.478, -14.138], [-5.961, -9.793, -12.515], [-5.979, -4.87, -12.382], [-2.056, -2.954, -12.381], [-5.91, -0.325, -11.904], [-9.83, -7.496, -11.902], [-3.814, -9.796, -10.572], [-7.956, -9.794, -10.488], [-7.721, -2.525, -10.425], [-3.803, -5.298, -10.424], [-7.941, -5.442, -10.336], [-4.019, -2.376, -10.337], [-5.867, -9.797, -9.198], [-5.848, -5.755, -9.094], [-1.927, -2.077, -9.092], [-9.826, -9.798, -9.044], [-1.988, -5.796, -8.913], [-5.907, -2.034, -8.911], [-5.866, -7.828, -7.769], [-1.944, -0.003, -7.768], [-9.817, -11.747, -7.619], [-9.819, -7.846, -7.621], [-5.877, -3.952, -7.519], [-1.956, -3.88, -7.518], [-7.808, -7.831, -6.289], [-7.838, -3.922, -6.186], [-3.96, -7.834, -6.269], [-3.918, -3.917, -6.186], [-3.885, -0.008, -6.288], [-0.037, -0.005, -6.268], [-7.841, -5.881, -4.852], [-7.841, -1.96, -4.852], [-3.921, -5.881, -4.852], [-3.921, -1.96, -4.852], [-7.841, -9.802, -4.852], [-3.921, -9.802, -4.852], [-5.881, -9.802, -3.465], [-5.881, -5.881, -3.465], [-9.802, -9.802, -3.465], [-1.96, -5.881, -3.465], [-1.96, -1.96, -3.465], [-5.881, -1.96, -3.465], [-5.881, -7.841, -2.079], [-5.881, -3.921, -2.079], [-9.802, -7.841, -2.079], [-1.96, -3.921, -2.079], [-5.881, -11.762, -2.079], [-9.802, -11.762, -2.079], [-3.921, -11.762, -0.693], [-3.921, -7.841, -0.693], [-7.841, -11.762, -0.693], [-7.841, -7.841, -0.693], [-7.841, -3.921, -0.693], [-3.921, -3.921, -0.693], [-3.921, -9.802, 0.693], [-3.921, -5.881, 0.693], [-7.841, -9.802, 0.693], [-7.841, -5.881, 0.693], [-7.841, -1.96, 0.693], [-3.921, -1.96, 0.693], [-5.881, -1.96, 2.079], [-9.802, -9.802, 2.079], [-1.96, -1.96, 2.079], [-5.881, -9.802, 2.079], [-5.881, -5.881, 2.079], [-1.96, -5.881, 2.079], [-9.802, -11.762, 3.465], [-9.802, -7.841, 3.465], [-5.881, -11.762, 3.465], [-5.881, -7.841, 3.465], [-5.881, -3.921, 3.465], [-1.96, -3.921, 3.465], [-3.921, -3.921, 4.852], [-7.841, -11.762, 4.852], [-7.841, -3.921, 4.852], [-3.921, -11.762, 4.852], [-3.921, -7.841, 4.852], [-7.841, -7.841, 4.852], [-3.924, -1.96, 6.233], [-7.872, -9.8, 6.253], [-7.846, -1.963, 6.233], [-3.888, -9.8, 6.242], [-3.887, -5.885, 6.242], [-7.87, -5.885, 6.253], [-5.872, -9.812, 7.569], [-5.872, -5.879, 7.57], [-1.966, -2.065, 7.619], [-5.886, -1.866, 7.618], [-9.809, -5.933, 7.719], [-9.81, -9.759, 7.72], [-1.96, -0.062, 8.872], [-5.877, -3.869, 8.872], [-5.856, -7.847, 8.914], [-1.983, -3.98, 9.116], [-9.827, -11.717, 9.115], [-9.807, -7.846, 9.217], [-3.806, -0.059, 10.373], [-7.722, -3.871, 10.372], [-4.068, -3.855, 10.426], [-0.152, -0.081, 10.426], [-7.682, -7.847, 10.441], [-4.067, -7.849, 10.51], [-7.258, -5.844, 11.757], [-7.264, -9.849, 11.762], [-4.535, -9.873, 11.832], [-4.529, -5.828, 11.832], [-3.918, -1.931, 11.907], [-7.84, -2.008, 11.91], [-9.801, -11.332, 12.689], [-1.954, -4.367, 12.695], [-1.948, -0.446, 13.655], [-5.86, -3.482, 13.658], [-5.944, -7.846, 13.737], [-7.058, -0.824, 15.555], [-3.136, -3.097, 15.556], [-3.244, -7.837, 15.603], [-7.203, -5.54, 15.73], [-7.195, -10.155, 15.734], [-8.493, -7.851, 17.542], [-4.455, -5.451, 17.486], [-8.387, -3.119, 17.53], [-4.47, -0.808, 17.526], [-4.448, -10.213, 17.496], [-1.843, -5.476, 19.324], [-5.737, -3.144, 19.336], [-1.821, -0.769, 19.302], [-9.674, -10.228, 19.356], [-5.764, -7.821, 19.288], [-6.972, -10.188, 21.16], [-3.131, -7.835, 21.156], [-7.053, -5.475, 21.171], [-3.053, -3.122, 21.152], [-7.068, -0.809, 21.176], [-8.315, -7.863, 22.966], [-4.388, -5.459, 22.968], [-8.283, -3.146, 23.048], [-4.362, -0.777, 22.916], [-4.347, -10.184, 23.029], [-1.781, -0.772, 24.77], [-9.481, -10.262, 24.775], [-5.683, -7.794, 24.749], [-1.763, -5.534, 24.76], [-5.564, -3.057, 24.774]]}, "structure_relaxed_in_r2scan": {"lattice_angstrom": [[-7.841, 0.0, 0.0], [-3.921, -11.762, 0.0], [-2.198, -2.736, 41.074]], "species": ["Te", "Te", "Te", "Te", "Te", "La", "La", "La", "La", "La", "Ge", "Ge", "Ge", "Ge", "Ge", "Ge", "Si", "Si", "Si", "Si", "Si", "Si", "Ge", "Ge", "Ge", "Ge", "Ge", "Ge", "Si", "Si", "Si", "Si", "Si", "Si", "Ge", "Ge", "Ge", "Ge", "Ge", "Ge", "Si", "Si", "Si", "Si", "Si", "Si", "Ge", "Ge", "Ge", "Ge", "Ge", "Ge", "Si", "Si", "Si", "Si", "Si", "Si", "Ge", "Ge", "Ge", "Ge", "Ge", "Ge", "Si", "Si", "Si", "Si", "Si", "Si", "Ge", "Ge", "Ge", "Ge", "Ge", "Ge", "Si", "Si", "Si", "Si", "Si", "Si", "Ge", "Ge", "Ge", "Ge", "Ge", "Ge", "Si", "Si", "Si", "Si", "Si", "Si", "Ge", "Ge", "Ge", "Ge", "Ge", "Ge", "Si", "Si", "Si", "Si", "Si", "Si", "Ge", "Ge", "Ge", "Ge", "Ge", "Ge", "La", "La", "La", "La", "La", "Te", "Te", "Te", "Te", "Te", "La", "La", "La", "La", "La", "Te", "Te", "Te", "Te", "Te", "La", "La", "La", "La", "La", "Te", "Te", "Te", "Te", "Te", "La", "La", "La", "La", "La"], "cartesian_positions_angstrom": [[-4.762, -2.636, -14.311], [-8.687, -5.204, -14.307], [-8.756, -9.802, -14.248], [-4.634, -7.396, -14.213], [-0.714, -0.446, -14.213], [-5.954, -9.803, -12.532], [-5.996, -4.974, -12.506], [-2.074, -2.867, -12.506], [-5.92, -0.374, -12.015], [-9.841, -7.468, -12.022], [-3.78, -9.796, -10.59], [-7.997, -9.798, -10.521], [-7.746, -2.595, -10.419], [-3.826, -5.25, -10.419], [-7.934, -5.364, -10.338], [-4.015, -2.486, -10.339], [-5.877, -9.802, -9.233], [-5.861, -5.766, -9.078], [-1.941, -2.078, -9.081], [-9.829, -9.801, -9.03], [-1.99, -5.784, -8.925], [-5.911, -2.06, -8.925], [-5.868, -7.847, -7.776], [-1.948, 0.004, -7.777], [-9.813, -11.766, -7.632], [-9.812, -7.838, -7.631], [-5.88, -3.968, -7.512], [-1.959, -3.876, -7.514], [-7.812, -7.828, -6.288], [-7.841, -3.924, -6.178], [-3.951, -7.83, -6.274], [-3.92, -3.917, -6.178], [-3.891, -0.013, -6.289], [-0.031, -0.011, -6.274], [-7.841, -5.881, -4.852], [-7.841, -1.96, -4.852], [-3.921, -5.881, -4.852], [-3.921, -1.96, -4.852], [-7.841, -9.802, -4.852], [-3.921, -9.802, -4.852], [-5.881, -9.802, -3.465], [-5.881, -5.881, -3.465], [-9.802, -9.802, -3.465], [-1.96, -5.881, -3.465], [-1.96, -1.96, -3.465], [-5.881, -1.96, -3.465], [-5.881, -7.841, -2.079], [-5.881, -3.921, -2.079], [-9.802, -7.841, -2.079], [-1.96, -3.921, -2.079], [-5.881, -11.762, -2.079], [-9.802, -11.762, -2.079], [-3.921, -11.762, -0.693], [-3.921, -7.841, -0.693], [-7.841, -11.762, -0.693], [-7.841, -7.841, -0.693], [-7.841, -3.921, -0.693], [-3.921, -3.921, -0.693], [-3.921, -9.802, 0.693], [-3.921, -5.881, 0.693], [-7.841, -9.802, 0.693], [-7.841, -5.881, 0.693], [-7.841, -1.96, 0.693], [-3.921, -1.96, 0.693], [-5.881, -1.96, 2.079], [-9.802, -9.802, 2.079], [-1.96, -1.96, 2.079], [-5.881, -9.802, 2.079], [-5.881, -5.881, 2.079], [-1.96, -5.881, 2.079], [-9.802, -11.762, 3.465], [-9.802, -7.841, 3.465], [-5.881, -11.762, 3.465], [-5.881, -7.841, 3.465], [-5.881, -3.921, 3.465], [-1.96, -3.921, 3.465], [-3.921, -3.921, 4.852], [-7.841, -11.762, 4.852], [-7.841, -3.921, 4.852], [-3.921, -11.762, 4.852], [-3.921, -7.841, 4.852], [-7.841, -7.841, 4.852], [-3.92, -1.959, 6.232], [-7.866, -9.797, 6.25], [-7.84, -1.962, 6.231], [-3.889, -9.799, 6.244], [-3.888, -5.883, 6.243], [-7.866, -5.885, 6.25], [-5.873, -9.815, 7.575], [-5.871, -5.867, 7.575], [-1.959, -2.032, 7.616], [-5.88, -1.888, 7.615], [-9.802, -5.921, 7.71], [-9.802, -9.761, 7.71], [-1.959, -0.046, 8.908], [-5.88, -3.873, 8.907], [-5.862, -7.841, 8.909], [-1.971, -3.961, 9.092], [-9.812, -11.722, 9.092], [-9.811, -7.84, 9.208], [-3.817, -0.06, 10.396], [-7.737, -3.864, 10.395], [-4.036, -3.861, 10.416], [-0.115, -0.057, 10.415], [-7.684, -7.842, 10.437], [-4.076, -7.841, 10.501], [-7.222, -5.834, 11.772], [-7.224, -9.848, 11.766], [-4.56, -9.867, 11.835], [-4.559, -5.817, 11.831], [-3.917, -1.953, 11.907], [-7.84, -1.968, 11.896], [-9.799, -11.357, 12.814], [-1.978, -4.327, 12.813], [-1.975, -0.531, 13.749], [-5.911, -3.398, 13.743], [-5.944, -7.844, 13.844], [-7.125, -0.789, 15.57], [-3.209, -3.13, 15.569], [-3.242, -7.832, 15.558], [-7.276, -5.549, 15.713], [-7.283, -10.136, 15.704], [-8.516, -7.851, 17.561], [-4.506, -5.485, 17.48], [-8.43, -3.108, 17.474], [-4.509, -0.81, 17.466], [-4.508, -10.189, 17.472], [-1.876, -5.456, 19.36], [-5.79, -3.147, 19.356], [-1.87, -0.764, 19.339], [-9.722, -10.231, 19.364], [-5.796, -7.838, 19.323], [-7.053, -10.184, 21.211], [-3.161, -7.836, 21.19], [-7.065, -5.505, 21.216], [-3.126, -3.116, 21.206], [-7.073, -0.789, 21.216], [-8.352, -7.86, 23.059], [-4.409, -5.456, 23.058], [-8.307, -3.139, 23.086], [-4.414, -0.774, 23.042], [-4.393, -10.186, 23.08], [-1.789, -0.78, 24.899], [-9.555, -10.226, 24.947], [-5.686, -7.801, 24.897], [-1.762, -5.511, 24.909], [-5.633, -3.084, 24.948]]}}, {"contact_face": "(110)", "contact_strains_percent": [4.5, -1.4], "area_angstrom2": 92.2, "formula": "Ge54La19Si48Te18", "electron_barrier_eV": 0.52, "hole_barrier_eV": 0.51, "interface_energy_J_per_m2": 0.58, "rough_electron_barriers_at_the_semiconductors_upper_and_lower_faces_from_the_field_in_its_middle_eV": [0.6, 0.44], "k_mesh": [4, 2, 1], "largest_force_eV_per_angstrom": 0.033, "relaxation_settled": true, "thickest_mixed_layer_angstrom": 0.0, "contact_atoms": 37, "contact_atoms_over_3.6_angstrom_from_the_semiconductors": 27, "structure_from_the_learned_potential": {"lattice_angstrom": [[7.841, 0.0, 0.0], [0.0, 11.762, 0.0], [1.783, -1.912, 38.968]], "species": ["Te", "Te", "Te", "La", "La", "La", "Te", "Te", "Te", "La", "La", "La", "La", "Ge", "Ge", "Ge", "Ge", "Ge", "Ge", "Si", "Si", "Si", "Si", "Si", "Si", "Ge", "Ge", "Ge", "Ge", "Ge", "Ge", "Si", "Si", "Si", "Si", "Si", "Si", "Ge", "Ge", "Ge", "Ge", "Ge", "Ge", "Si", "Si", "Si", "Si", "Si", "Si", "Ge", "Ge", "Ge", "Ge", "Ge", "Ge", "Si", "Si", "Si", "Si", "Si", "Si", "Ge", "Ge", "Ge", "Ge", "Ge", "Ge", "Si", "Si", "Si", "Si", "Si", "Si", "Ge", "Ge", "Ge", "Ge", "Ge", "Ge", "Si", "Si", "Si", "Si", "Si", "Si", "Ge", "Ge", "Ge", "Ge", "Ge", "Ge", "Si", "Si", "Si", "Si", "Si", "Si", "Ge", "Ge", "Ge", "Ge", "Ge", "Ge", "Si", "Si", "Si", "Si", "Si", "Si", "Ge", "Ge", "Ge", "Ge", "Ge", "Ge", "La", "La", "La", "Te", "Te", "Te", "Te", "La", "Te", "La", "Te", "La", "La", "La", "La", "Te", "Te", "Te", "La", "La", "La", "Te", "Te", "Te"], "cartesian_positions_angstrom": [[7.705, 7.777, -15.777], [5.078, 11.694, -15.694], [2.469, 3.846, -15.764], [7.663, 1.876, -15.915], [5.172, 5.689, -15.777], [2.405, 9.858, -15.692], [3.788, 7.708, -13.862], [6.418, 3.662, -13.632], [1.207, 0.26, -13.579], [1.788, 3.347, -12.44], [6.072, 0.507, -11.952], [5.842, 7.623, -11.364], [1.979, 7.689, -11.223], [3.994, 10.016, -10.622], [7.767, 9.941, -10.617], [3.874, 5.244, -10.458], [3.947, 2.478, -10.457], [0.059, 5.272, -10.431], [7.806, 2.515, -10.291], [1.968, 9.97, -9.205], [5.87, 9.842, -9.099], [5.875, 5.661, -9.047], [1.995, 2.085, -9.037], [5.836, 2.044, -8.978], [1.977, 5.732, -8.933], [1.974, 7.906, -7.752], [5.88, 7.8, -7.743], [1.958, 0.06, -7.696], [5.878, 11.76, -7.653], [1.967, 3.885, -7.482], [5.872, 3.892, -7.483], [3.906, 0.006, -6.266], [3.916, 3.921, -6.161], [3.924, 7.838, -6.309], [0.008, 0.012, -6.267], [0.002, 3.915, -6.172], [0.006, 7.837, -6.316], [3.921, 1.96, -4.852], [3.921, 5.881, -4.852], [3.921, 9.802, -4.852], [0.0, 1.96, -4.852], [0.0, 5.881, -4.852], [0.0, 9.802, -4.852], [5.881, 9.802, -3.465], [5.881, 1.96, -3.465], [5.881, 5.881, -3.465], [1.96, 9.802, -3.465], [1.96, 1.96, -3.465], [1.96, 5.881, -3.465], [5.881, 0.0, -2.079], [5.881, 3.921, -2.079], [5.881, 7.841, -2.079], [1.96, 0.0, -2.079], [1.96, 3.921, -2.079], [1.96, 7.841, -2.079], [0.0, 7.841, -0.693], [0.0, 0.0, -0.693], [0.0, 3.921, -0.693], [3.921, 7.841, -0.693], [3.921, 0.0, -0.693], [3.921, 3.921, -0.693], [0.0, 9.802, 0.693], [0.0, 1.96, 0.693], [0.0, 5.881, 0.693], [3.921, 9.802, 0.693], [3.921, 1.96, 0.693], [3.921, 5.881, 0.693], [1.96, 5.881, 2.079], [1.96, 9.802, 2.079], [1.96, 1.96, 2.079], [5.881, 5.881, 2.079], [5.881, 9.802, 2.079], [5.881, 1.96, 2.079], [1.96, 7.841, 3.465], [1.96, 0.0, 3.465], [1.96, 3.921, 3.465], [5.881, 7.841, 3.465], [5.881, 0.0, 3.465], [5.881, 3.921, 3.465], [3.921, 3.921, 4.852], [3.921, 7.841, 4.852], [3.921, 0.0, 4.852], [7.841, 3.921, 4.852], [7.841, 7.841, 4.852], [7.841, 0.0, 4.852], [3.946, 5.879, 6.244], [3.929, 9.804, 6.242], [3.92, 1.96, 6.234], [7.812, 5.881, 6.25], [7.85, 9.798, 6.252], [7.838, 1.958, 6.237], [1.962, 5.878, 7.582], [1.96, 2.013, 7.62], [5.874, 1.901, 7.626], [1.977, 9.744, 7.644], [5.883, 9.852, 7.644], [5.872, 5.876, 7.705], [1.981, 11.77, 8.909], [5.854, 3.815, 9.014], [5.864, 7.925, 9.032], [1.933, 3.994, 9.032], [2.007, 7.749, 9.051], [5.891, 0.005, 9.13], [0.005, 7.851, 10.385], [3.903, 3.925, 10.427], [0.119, 0.055, 10.416], [3.831, 11.673, 10.434], [7.796, 3.945, 10.442], [3.953, 7.787, 10.532], [3.152, 1.93, 11.602], [0.618, 9.789, 11.659], [7.232, 5.974, 11.723], [4.578, 5.742, 11.843], [0.477, 2.002, 11.839], [3.342, 9.787, 11.847], [1.59, 11.615, 13.786], [6.873, 4.045, 13.847], [4.241, 7.778, 14.007], [4.266, 1.991, 14.193], [6.788, 9.686, 14.396], [1.661, 5.885, 14.423], [0.305, 1.924, 16.265], [5.536, 11.728, 16.447], [2.908, 9.773, 16.322], [2.919, 3.874, 16.502], [5.555, 5.817, 16.341], [0.312, 7.803, 16.565], [6.84, 3.898, 18.631], [1.616, 11.728, 18.605], [4.248, 7.78, 18.633], [1.63, 5.831, 18.744], [4.246, 1.905, 18.7], [6.823, 9.79, 18.722], [2.956, 3.897, 20.915], [5.56, 11.736, 20.925], [0.323, 7.836, 20.933], [5.556, 5.867, 20.95], [0.33, 1.938, 20.822], [2.96, 9.752, 20.85]]}, "structure_relaxed_in_r2scan": {"lattice_angstrom": [[7.841, 0.0, 0.0], [0.0, 11.762, 0.0], [1.684, -1.944, 38.983]], "species": ["Te", "Te", "Te", "La", "La", "La", "Te", "Te", "Te", "La", "La", "La", "La", "Ge", "Ge", "Ge", "Ge", "Ge", "Ge", "Si", "Si", "Si", "Si", "Si", "Si", "Ge", "Ge", "Ge", "Ge", "Ge", "Ge", "Si", "Si", "Si", "Si", "Si", "Si", "Ge", "Ge", "Ge", "Ge", "Ge", "Ge", "Si", "Si", "Si", "Si", "Si", "Si", "Ge", "Ge", "Ge", "Ge", "Ge", "Ge", "Si", "Si", "Si", "Si", "Si", "Si", "Ge", "Ge", "Ge", "Ge", "Ge", "Ge", "Si", "Si", "Si", "Si", "Si", "Si", "Ge", "Ge", "Ge", "Ge", "Ge", "Ge", "Si", "Si", "Si", "Si", "Si", "Si", "Ge", "Ge", "Ge", "Ge", "Ge", "Ge", "Si", "Si", "Si", "Si", "Si", "Si", "Ge", "Ge", "Ge", "Ge", "Ge", "Ge", "Si", "Si", "Si", "Si", "Si", "Si", "Ge", "Ge", "Ge", "Ge", "Ge", "Ge", "La", "La", "La", "Te", "Te", "Te", "Te", "La", "Te", "La", "Te", "La", "La", "La", "La", "Te", "Te", "Te", "La", "La", "La", "Te", "Te", "Te"], "cartesian_positions_angstrom": [[7.695, 7.795, -15.669], [5.09, 11.712, -15.628], [2.457, 3.868, -15.751], [7.661, 1.906, -15.948], [5.18, 5.712, -15.829], [2.391, 9.876, -15.75], [3.72, 7.687, -13.874], [6.385, 3.672, -13.62], [1.232, 0.294, -13.573], [1.759, 3.333, -12.533], [6.091, 0.621, -12.124], [5.83, 7.636, -11.5], [1.974, 7.71, -11.266], [4.021, 9.982, -10.623], [7.733, 9.97, -10.645], [3.849, 5.24, -10.466], [3.932, 2.537, -10.471], [0.072, 5.257, -10.441], [7.821, 2.565, -10.291], [1.959, 9.963, -9.209], [5.878, 9.796, -9.081], [5.868, 5.679, -9.057], [1.994, 2.103, -9.027], [5.837, 2.056, -9.002], [1.972, 5.748, -8.917], [1.96, 7.915, -7.746], [5.878, 7.792, -7.724], [1.959, 0.068, -7.7], [5.882, 11.761, -7.681], [1.971, 3.892, -7.468], [5.877, 3.898, -7.501], [3.919, 0.007, -6.276], [3.927, 3.924, -6.157], [3.916, 7.83, -6.301], [0.002, 0.014, -6.275], [-0.001, 3.918, -6.169], [0.002, 7.829, -6.302], [3.921, 1.96, -4.852], [3.921, 5.881, -4.852], [3.921, 9.802, -4.852], [0.0, 1.96, -4.852], [0.0, 5.881, -4.852], [0.0, 9.802, -4.852], [5.881, 9.802, -3.465], [5.881, 1.96, -3.465], [5.881, 5.881, -3.465], [1.96, 9.802, -3.465], [1.96, 1.96, -3.465], [1.96, 5.881, -3.465], [5.881, 0.0, -2.079], [5.881, 3.921, -2.079], [5.881, 7.841, -2.079], [1.96, 0.0, -2.079], [1.96, 3.921, -2.079], [1.96, 7.841, -2.079], [0.0, 7.841, -0.693], [0.0, 0.0, -0.693], [0.0, 3.921, -0.693], [3.921, 7.841, -0.693], [3.921, 0.0, -0.693], [3.921, 3.921, -0.693], [0.0, 9.802, 0.693], [0.0, 1.96, 0.693], [0.0, 5.881, 0.693], [3.921, 9.802, 0.693], [3.921, 1.96, 0.693], [3.921, 5.881, 0.693], [1.96, 5.881, 2.079], [1.96, 9.802, 2.079], [1.96, 1.96, 2.079], [5.881, 5.881, 2.079], [5.881, 9.802, 2.079], [5.881, 1.96, 2.079], [1.96, 7.841, 3.465], [1.96, 0.0, 3.465], [1.96, 3.921, 3.465], [5.881, 7.841, 3.465], [5.881, 0.0, 3.465], [5.881, 3.921, 3.465], [3.921, 3.921, 4.852], [3.921, 7.841, 4.852], [3.921, 0.0, 4.852], [7.841, 3.921, 4.852], [7.841, 7.841, 4.852], [7.841, 0.0, 4.852], [3.954, 5.878, 6.242], [3.932, 9.805, 6.242], [3.927, 1.961, 6.23], [7.8, 5.882, 6.248], [7.857, 9.799, 6.253], [7.844, 1.959, 6.235], [1.96, 5.89, 7.556], [1.969, 2.007, 7.611], [5.883, 1.91, 7.623], [1.986, 9.748, 7.645], [5.89, 9.852, 7.64], [5.871, 5.89, 7.718], [1.996, 11.775, 8.908], [5.852, 3.821, 9.022], [5.866, 7.938, 9.052], [1.929, 4.0, 8.999], [1.992, 7.744, 9.044], [5.916, 0.013, 9.126], [0.01, 7.848, 10.399], [3.884, 3.974, 10.41], [0.15, 0.019, 10.417], [3.855, 11.698, 10.424], [7.806, 3.958, 10.415], [3.935, 7.816, 10.504], [3.129, 1.963, 11.57], [0.678, 9.757, 11.691], [7.183, 5.959, 11.72], [4.575, 5.779, 11.831], [0.526, 2.008, 11.82], [3.308, 9.831, 11.826], [1.428, 11.554, 13.822], [6.83, 4.013, 13.82], [4.113, 7.812, 13.986], [4.162, 1.96, 14.141], [6.645, 9.688, 14.412], [1.585, 5.877, 14.368], [0.205, 1.922, 16.262], [5.449, 11.708, 16.482], [2.805, 9.763, 16.345], [2.805, 3.886, 16.486], [5.454, 5.815, 16.323], [0.212, 7.78, 16.538], [6.741, 3.903, 18.686], [1.522, 11.723, 18.665], [4.158, 7.767, 18.71], [1.529, 5.838, 18.749], [4.142, 1.92, 18.704], [6.75, 9.767, 18.736], [2.844, 3.906, 20.968], [5.469, 11.722, 20.966], [0.224, 7.801, 21.014], [5.456, 5.855, 21.009], [0.233, 1.932, 20.85], [2.848, 9.754, 20.888]]}}, {"contact_face": "(100)", "contact_strains_percent": [-4.6, -4.6], "area_angstrom2": 76.9, "formula": "Ge45La20Si40Te20", "electron_barrier_eV": 0.98, "hole_barrier_eV": 0.05, "interface_energy_J_per_m2": 0.39, "k_mesh": [4, 4, 1], "largest_force_eV_per_angstrom": 0.081, "relaxation_settled": true, "thickest_mixed_layer_angstrom": 0.0, "contact_atoms": 40, "contact_atoms_over_3.6_angstrom_from_the_semiconductors": 31, "structure_from_the_learned_potential": {"lattice_angstrom": [[3.921, 7.841, 0.0], [-7.841, 3.921, 0.0], [0.467, -3.72, 41.87]], "species": ["Te", "Te", "Te", "Te", "La", "La", "La", "La", "Ge", "Ge", "Ge", "Ge", "Ge", "Si", "Si", "Si", "Si", "Si", "Ge", "Ge", "Ge", "Ge", "Ge", "Si", "Si", "Si", "Si", "Si", "Ge", "Ge", "Ge", "Ge", "Ge", "Si", "Si", "Si", "Si", "Si", "Ge", "Ge", "Ge", "Ge", "Ge", "Si", "Si", "Si", "Si", "Si", "Ge", "Ge", "Ge", "Ge", "Ge", "Si", "Si", "Si", "Si", "Si", "Ge", "Ge", "Ge", "Ge", "Ge", "Si", "Si", "Si", "Si", "Si", "Ge", "Ge", "Ge", "Ge", "Ge", "Si", "Si", "Si", "Si", "Si", "Ge", "Ge", "Ge", "Ge", "Ge", "Si", "Si", "Si", "Si", "Si", "Ge", "Ge", "Ge", "Ge", "Ge", "La", "La", "La", "La", "Te", "Te", "Te", "Te", "La", "La", "La", "La", "Te", "Te", "Te", "Te", "La", "La", "La", "La", "Te", "Te", "Te", "Te", "La", "La", "La", "La", "Te", "Te", "Te", "Te"], "cartesian_positions_angstrom": [[-4.972, 8.696, -13.834], [-2.957, 2.588, -13.778], [-0.941, 6.743, -13.782], [-6.972, 4.514, -13.689], [-3.967, 5.628, -13.496], [-0.04, 3.708, -13.191], [-2.005, 9.507, -12.599], [1.922, 7.539, -11.839], [-3.891, 6.573, -10.502], [-0.011, 9.536, -10.422], [0.031, 5.302, -10.407], [-0.038, 2.532, -10.392], [-3.946, 9.283, -10.294], [-1.964, 5.92, -9.116], [-5.852, 6.036, -9.116], [-1.998, 2.035, -9.052], [-1.943, 9.735, -9.023], [1.939, 5.769, -8.947], [-5.881, 3.974, -7.76], [1.997, 7.858, -7.681], [-2.06, 3.986, -7.645], [-1.886, 7.803, -7.605], [-5.888, 7.801, -7.505], [0.055, 7.84, -6.24], [-3.987, 3.931, -6.255], [-3.876, 7.832, -6.224], [0.036, 0.007, -6.284], [-0.067, 3.924, -6.242], [-3.921, 1.96, -4.852], [-3.921, 5.881, -4.852], [-3.921, 9.802, -4.852], [0.0, 1.96, -4.852], [0.0, 5.881, -4.852], [1.96, 5.881, -3.465], [-1.96, 1.96, -3.465], [-1.96, 5.881, -3.465], [-1.96, 9.802, -3.465], [-5.881, 5.881, -3.465], [1.96, 7.841, -2.079], [-1.96, 3.921, -2.079], [-1.96, 7.841, -2.079], [-5.881, 3.921, -2.079], [1.96, 3.921, -2.079], [-3.921, 7.841, -0.693], [0.0, 0.0, -0.693], [0.0, 3.921, -0.693], [0.0, 7.841, -0.693], [-3.921, 3.921, -0.693], [-3.921, 9.802, 0.693], [0.0, 1.96, 0.693], [0.0, 5.881, 0.693], [-3.921, 1.96, 0.693], [-3.921, 5.881, 0.693], [-1.96, 5.881, 2.079], [-1.96, 9.802, 2.079], [-5.881, 5.881, 2.079], [1.96, 5.881, 2.079], [-1.96, 1.96, 2.079], [-1.96, 7.841, 3.465], [-5.881, 3.921, 3.465], [1.96, 3.921, 3.465], [1.96, 7.841, 3.465], [-1.96, 3.921, 3.465], [0.0, 3.921, 4.852], [0.0, 7.841, 4.852], [-3.921, 3.921, 4.852], [-3.921, 7.841, 4.852], [0.0, 0.0, 4.852], [0.012, 5.868, 6.253], [-3.909, 1.957, 6.229], [-3.922, 5.883, 6.234], [-3.935, 9.813, 6.26], [-0.01, 1.958, 6.248], [-1.943, 9.854, 7.605], [-1.962, 5.81, 7.62], [-5.881, 5.935, 7.624], [-1.974, 1.886, 7.65], [1.95, 5.903, 7.699], [-1.911, 7.833, 8.874], [-5.836, 3.998, 8.992], [-2.015, 3.823, 9.025], [1.947, 3.935, 9.094], [1.92, 7.832, 9.158], [-3.79, 7.806, 10.333], [-7.764, 3.946, 10.421], [-0.081, 3.863, 10.457], [-0.149, 7.867, 10.49], [-3.944, 3.919, 10.494], [-3.386, 9.766, 11.664], [-0.556, 5.843, 11.768], [-3.296, 5.901, 11.795], [-0.684, 9.831, 11.857], [0.105, 1.944, 11.869], [-5.513, 7.773, 13.232], [-7.407, 3.865, 13.966], [-1.625, 5.858, 14.601], [-3.454, 1.91, 14.74], [1.513, 6.73, 15.071], [-4.636, 4.912, 15.168], [-2.634, 8.767, 15.225], [-0.44, 2.954, 15.207], [-0.569, 2.901, 18.413], [-4.496, 4.856, 18.396], [1.406, 6.813, 18.357], [-2.537, 8.775, 18.428], [-3.511, 1.911, 18.204], [-7.43, 3.879, 18.428], [-1.546, 5.841, 18.186], [-5.471, 7.795, 18.352], [-7.43, 3.884, 21.737], [-3.509, 1.922, 21.605], [-5.468, 7.804, 21.637], [-1.549, 5.844, 21.535], [1.392, 6.826, 21.604], [-2.523, 8.785, 21.667], [-0.57, 2.902, 21.636], [-4.487, 4.858, 21.618], [-2.527, 8.764, 24.894], [1.398, 6.819, 24.845], [-4.491, 4.871, 24.832], [-0.557, 2.903, 24.85], [-5.465, 7.808, 24.929], [-1.541, 5.836, 24.858], [-7.422, 3.874, 25.097], [-3.505, 1.926, 24.996]]}, "structure_relaxed_in_r2scan": {"lattice_angstrom": [[3.921, 7.841, 0.0], [-7.841, 3.921, 0.0], [0.469, -3.692, 41.932]], "species": ["Te", "Te", "Te", "Te", "La", "La", "La", "La", "Ge", "Ge", "Ge", "Ge", "Ge", "Si", "Si", "Si", "Si", "Si", "Ge", "Ge", "Ge", "Ge", "Ge", "Si", "Si", "Si", "Si", "Si", "Ge", "Ge", "Ge", "Ge", "Ge", "Si", "Si", "Si", "Si", "Si", "Ge", "Ge", "Ge", "Ge", "Ge", "Si", "Si", "Si", "Si", "Si", "Ge", "Ge", "Ge", "Ge", "Ge", "Si", "Si", "Si", "Si", "Si", "Ge", "Ge", "Ge", "Ge", "Ge", "Si", "Si", "Si", "Si", "Si", "Ge", "Ge", "Ge", "Ge", "Ge", "Si", "Si", "Si", "Si", "Si", "Ge", "Ge", "Ge", "Ge", "Ge", "Si", "Si", "Si", "Si", "Si", "Ge", "Ge", "Ge", "Ge", "Ge", "La", "La", "La", "La", "Te", "Te", "Te", "Te", "La", "La", "La", "La", "Te", "Te", "Te", "Te", "La", "La", "La", "La", "Te", "Te", "Te", "Te", "La", "La", "La", "La", "Te", "Te", "Te", "Te"], "cartesian_positions_angstrom": [[-4.958, 8.675, -13.848], [-2.965, 2.559, -13.805], [-0.946, 6.72, -13.82], [-6.975, 4.481, -13.693], [-3.969, 5.604, -13.398], [-0.031, 3.693, -13.101], [-1.998, 9.447, -12.464], [1.906, 7.494, -11.84], [-3.89, 6.598, -10.492], [0.012, 9.548, -10.382], [0.012, 5.296, -10.396], [-0.041, 2.519, -10.371], [-3.979, 9.271, -10.273], [-1.97, 5.921, -9.112], [-5.856, 6.028, -9.106], [-1.984, 2.026, -9.01], [-1.955, 9.756, -9.005], [1.911, 5.77, -8.932], [-5.877, 3.98, -7.742], [1.989, 7.847, -7.661], [-2.055, 3.998, -7.632], [-1.891, 7.803, -7.604], [-5.889, 7.793, -7.499], [0.045, 7.843, -6.231], [-3.982, 3.933, -6.243], [-3.877, 7.832, -6.218], [0.033, 0.005, -6.276], [-0.066, 3.924, -6.233], [-3.921, 1.96, -4.852], [-3.921, 5.881, -4.852], [-3.921, 9.802, -4.852], [0.0, 1.96, -4.852], [0.0, 5.881, -4.852], [1.96, 5.881, -3.465], [-1.96, 1.96, -3.465], [-1.96, 5.881, -3.465], [-1.96, 9.802, -3.465], [-5.881, 5.881, -3.465], [1.96, 7.841, -2.079], [-1.96, 3.921, -2.079], [-1.96, 7.841, -2.079], [-5.881, 3.921, -2.079], [1.96, 3.921, -2.079], [-3.921, 7.841, -0.693], [0.0, 0.0, -0.693], [0.0, 3.921, -0.693], [0.0, 7.841, -0.693], [-3.921, 3.921, -0.693], [-3.921, 9.802, 0.693], [0.0, 1.96, 0.693], [0.0, 5.881, 0.693], [-3.921, 1.96, 0.693], [-3.921, 5.881, 0.693], [-1.96, 5.881, 2.079], [-1.96, 9.802, 2.079], [-5.881, 5.881, 2.079], [1.96, 5.881, 2.079], [-1.96, 1.96, 2.079], [-1.96, 7.841, 3.465], [-5.881, 3.921, 3.465], [1.96, 3.921, 3.465], [1.96, 7.841, 3.465], [-1.96, 3.921, 3.465], [0.0, 3.921, 4.852], [0.0, 7.841, 4.852], [-3.921, 3.921, 4.852], [-3.921, 7.841, 4.852], [0.0, 0.0, 4.852], [0.011, 5.868, 6.248], [-3.917, 1.958, 6.221], [-3.926, 5.883, 6.229], [-3.94, 9.815, 6.258], [-0.018, 1.959, 6.24], [-1.949, 9.858, 7.597], [-1.966, 5.819, 7.606], [-5.891, 5.927, 7.608], [-1.983, 1.901, 7.632], [1.947, 5.909, 7.69], [-1.91, 7.839, 8.866], [-5.847, 4.001, 8.988], [-2.035, 3.836, 9.006], [1.948, 3.93, 9.062], [1.909, 7.849, 9.135], [-3.801, 7.786, 10.306], [-7.789, 3.953, 10.398], [-0.082, 3.886, 10.407], [-0.147, 7.877, 10.476], [-3.954, 3.929, 10.485], [-3.394, 9.745, 11.633], [-0.547, 5.853, 11.738], [-3.288, 5.897, 11.783], [-0.735, 9.85, 11.841], [0.07, 1.983, 11.842], [-5.455, 7.755, 13.213], [-7.354, 3.871, 13.829], [-1.61, 5.865, 14.5], [-3.426, 1.902, 14.621], [1.542, 6.731, 15.064], [-4.612, 4.906, 15.189], [-2.612, 8.78, 15.218], [-0.408, 2.951, 15.22], [-0.553, 2.902, 18.421], [-4.484, 4.86, 18.413], [1.407, 6.802, 18.344], [-2.524, 8.774, 18.431], [-3.499, 1.911, 18.189], [-7.423, 3.876, 18.431], [-1.541, 5.84, 18.166], [-5.455, 7.794, 18.341], [-7.429, 3.882, 21.762], [-3.503, 1.922, 21.646], [-5.467, 7.801, 21.662], [-1.547, 5.841, 21.561], [1.397, 6.822, 21.601], [-2.524, 8.781, 21.689], [-0.565, 2.905, 21.64], [-4.492, 4.859, 21.634], [-2.541, 8.769, 24.944], [1.402, 6.811, 24.854], [-4.492, 4.87, 24.858], [-0.558, 2.899, 24.863], [-5.47, 7.8, 24.983], [-1.543, 5.839, 24.891], [-7.425, 3.876, 25.158], [-3.509, 1.92, 25.061]]}}], "notes_on_the_results": {"notes": ["at hole barriers under 0.13 eV the Fermi level is inside r²SCAN's own valence band, whose holes may hold the barrier up", "the search could add or remove atoms at the chemical potentials given, as if from a reservoir, and the interface energy includes what that gained; had the two crystals been their only source, with pure elements left over, the same cells would give 0.80 J/m², or less if those elements reacted in turn"]}, "run_times": ["structure search with the learned potential PET-MAD, 3 runs (125 to 147 atoms): 403 to 698 s each on 16 vCPUs (AMD EPYC, Intel Xeon).", "r²SCAN relaxation in our DFT code, 3 runs (125 to 147 atoms): 144 to 368 s each on 16 vCPUs (AMD EPYC).", "r²SCAN single point in our DFT code (147 atoms): 1,149 s on 16 vCPUs (AMD EPYC).", "r²SCAN single point in our DFT code, 2 runs (125 to 139 atoms): 117 to 239 s each on 16 vCPUs (AMD EPYC)."]}